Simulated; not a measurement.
{"formula": "AuGeTe", "space_group": "P1", "property": "optical response and colour of a metal", "method": {"name": "r²SCAN+rVV10", "program": "dft", "known_error": "In our tests on 21 metals, its reflectance near 633 nm missed the measured one by 4 percentage points in the median, but by 19 to 28 in copper, TiN and AuAl₂, and in an earlier test by 38 in VN."}, "notes": ["The spectrum is that of independent particles, without local fields or spin–orbit coupling. The free electrons' damping isn't calculated, but taken as 0.1 eV. The transitions between bands are smeared by 0.1 eV, and their lifetimes, which would smooth peaks and dips, are left out.", "A reflectance is a flat surface's at normal incidence, and the colour is that of its mirror reflection in daylight. They and ε are means over polarisations. The film is free-standing and has that mean ε, and the sunlight is AM1.5G. The sphere is far smaller than the wavelength, and a value for a range is a mean over photon energy.", "r²SCAN+rVV10 puts the filled d bands of Au too high, so any transitions from them begin too low, in a true metal by some tenths of an eV."], "caution": "The crystal's structure or ground state is in some doubt; see the notes after the results.", "values": {"unscreened_plasma_energy_of_free_electrons_eV": null, "polarisation_of_plasmon_and_onset": "none, as they are those of the mean ε", "lowest_plasmon_eV": null, "interband_onset_eV": null, "reflectance_percent": {"450 nm": 47, "550 nm": 47, "633 nm": 49, "650 nm": 49}, "permittivity_at_633_nm": {"ε1": 11, "ε2": 21}, "interband_ε2": {"0.5 eV": 7.8, "0.75 eV": 12, "1 eV": 13, "1.25 eV": 16, "1.5 eV": 19, "2 eV": 21, "3 eV": 16, "5 eV": 7.5}, "colour_CIELAB": {"L*": 75, "a*": 0, "b*": 1, "C*": 1}, "sunlight_absorbed_by_an_opaque_piece_percent": 52, "daylight_through_a_10_nm_film_percent": 22, "width_of_hyperbolic_range_eV": 0.0, "absorption_of_a_small_sphere_in_water_um2_per_um3": {"400 to 700 nm": 11, "700 to 1350 nm": 3.0}, "mean_interband_ε2_from_800_to_2500_nm": 14}, "structure": {"cell": {"a": 4.436, "b": 5.6, "c": 6.716, "alpha": 103.23, "beta": 93.09, "gamma": 98.3}, "sites": [["Au", "1a", 0, 0, 0], ["Au", "1a", 0.3563, 0.3625, 0.5356], ["Ge", "1a", 0.0511, 0.4147, 0.2321], ["Ge", "1a", 0.6743, 0.6727, 0.3868], ["Te", "1a", 0.4065, 0.697, 0.0201], ["Te", "1a", 0.8259, 0.1169, 0.6435]], "relaxed_in": "r²SCAN+rVV10", "starting_structure": "a calculated one from the Alexandria database"}, "ground_state": {"method": "r²SCAN+rVV10", "program": "dft", "energy_above_hull_meV_per_atom": 115, "magnetic_order": "none"}, "notes_on_the_results": {"notes": ["In this method it is a semimetal, whose few free carriers depend on how the Fermi level is smeared. Their plasma energy comes out about 0.3 eV (0.4 at 21° from b, 0.3 at 18° from a and 0.2 at 17° from c), which is too rough to count as a value, and the plasmon gets none either.", "Up to 8 eV, the mean ε₂ of the transitions between bands has a local peak of 21 at 1.9 eV. It is already over 1 at 0.3 eV, the lowest energy that is looked at, so no onset is given.", "At 633 nm, by axis, ε is 7.3 + 16i at 39° from c, 10 + 19i at 20° from a and 16 + 29i at 36° from b. Depending on the polarisation, the reflectance runs from 43 to 55%, a contrast of 12 points.", "The absorption of a small sphere of it in water has no strong, clear peak between 0.5 and 5 eV, but rises to 70 μm² per μm³ by 5 eV. The sphere's plasmon needs ε₁ near −3.5 and a small ε₂.", "From 3.10 eV to 4.15 eV, ε₁ is negative for one polarisation and positive for another, and that is the widest of several such stretches. But to count as hyperbolic it has to be larger in size than ε₂ in both, and no such range is 0.05 eV wide. Within that stretch it comes nearest at 3.80 eV, where ε is −2.1 + 13i at 25° from b and 2.0 + 12i at 45° from c.", "The remaining notes are on the crystal's structure and ground state.", "Another structure of this formula, one from Alexandria in space group Pmn2_1, lies 77 meV per atom below the crystal.", "The ground state's bands, in r²SCAN+rVV10, touch or overlap only slightly, and that functional can close a real gap."]}, "run_times": {"this_property": ["r²SCAN+rVV10 single point with independent-particle optics (6 atoms, 420 k-points, 210-point k-mesh for the optics, 94 bands, k·p interpolation between the k-points): 55 s on 16 vCPUs (Intel Xeon)."]}}